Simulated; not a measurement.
{"formula": "Hg2SnF8", "space_group": "C2/m", "property": "Mössbauer parameters", "of": {"nucleus": "119Sn"}, "method": {"name": "r²SCAN", "program": "dft", "known_error": "In our tests its isomer shifts missed 27 measured ones by 0.12 mm/s on average, and its splittings were typically a quarter off, and too large for tin(II)."}, "notes": ["The parameters are for atoms at rest. Velocities are for the γ ray of 23.87 keV. The splitting has the sign of eQVzz, for the excited level's tabulated quadrupole moment Q of −132 mb (Stone, IAEA, INDC(NDS)-0833, 2021).", "The isomer shift is against CaSnO₃ or SnO₂, from the density at the nucleus by a straight line that is fitted to the measured shifts of 27 sites. How well it ranks similar crystals hasn't been tested.", "Spin–orbit coupling is left out, which can move the gradients at and beside Hg and Sn. In our tests it moved some heavy elements' by next to nothing, and Bi's in Bi₂Se₃ by over half.", "The remaining notes are on the crystal's structure and ground state.", "The gap of a halide in r²SCAN is typically 25 to 35% too narrow, by our tests.", "With spin–orbit coupling a gap in r²SCAN is usually too narrow, so it needn't be nearer the real one than the gap without."], "structure": {"cell": {"a": 9.487, "b": 7.536, "c": 4.668, "beta": 108.27}, "sites": [["Hg", "4i", 0.3437, 0, 0.6408], ["Sn", "2a", 0, 0, 0], ["F", "4i", 0.1257, 0, 0.7371], ["F", "4i", 0.4101, 0, 0.201], ["F", "8j", 0.1348, 0.1812, 0.2495]], "relaxed_in": "r²SCAN", "starting_structure": "a calculated one from the Alexandria database"}, "values": {"sites": {"Sn": {"isomer_shift_mm_per_s": -0.29, "quadrupole_splitting_mm_per_s": 0.27, "Vzz_1e21_V_per_m2": -3.22, "asymmetry": 0.06, "Vzz_axis": "at 43° to its shortest bond (to F)"}}}, "ground_state": {"method": "r²SCAN", "program": "dft", "energy_above_hull_meV_per_atom": 6, "magnetic_order": "none"}, "notes_on_the_results": {"notes": ["By Löwdin's projections, Sn's valence shell holds 0.71 s and 1.21 p electrons, of which the p orbital along the axis of Vzz holds 0.41 electrons, and the two across it 0.40 each on average. These counts move charge from anions to cations, so they compare only between sites with like neighbours, and to about 0.03 electron. In our tests an imbalance of under 0.2 electron followed the gradient poorly. In a few test crystals an s electron was worth about +3.6 mm/s of shift, and a p electron −0.4."]}, "run_times": {"this_property": ["r²SCAN single point with electric field gradients (11 atoms, 256 k-points): 16 s on 4 vCPUs (Intel Xeon).", "r²SCAN single point (11 atoms, 256 k-points): 25 s on 4 vCPUs (Intel Xeon).", "Together these used 2.7 vCPU-minutes."]}}